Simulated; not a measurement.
{"formula": "Ba2LaInO5", "space_group": "Cmc2_1", "property": "Seebeck coefficient against doping and temperature", "of": {"carriers": "electrons"}, "method": {"name": "Boltzmann equation at a constant relaxation time, on r²SCAN's bands with spin–orbit coupling", "program": "The DFT code and BoltzTraP2 26.3.1", "known_error": "In our only tests with gaps over 1 eV in r²SCAN, on three oxides and TiCoSb, whose gaps reach 2.2 eV, it fell short of all 14 measured coefficients, typically by a third. Our checks add no k-points between the lines that a note describes, so a value can occasionally be off by several times what they show, above all where many bands cross near an edge, as in a supercell."}, "notes": ["Each mass is that of one parabolic band with as many electrons and the same conductivity or Seebeck coefficient.", "The values without an axis are for grains of all orientations side by side.", "While one sign of carrier conducts, the coefficient depends on how the relaxation time changes with energy, and not on its length. The second set of values has scattering in proportion to the density of states, which in doped crystals missed measurements by more, nearly always falling short, and sometimes had the wrong sign.", "The highest power factor is sought among the dopings of 10¹⁷ to 10²¹ per cm³ that give the coefficient the carriers' own sign, and leave the Fermi level within 0.5 eV of the gap.", "Doping only moves the Fermi level in the static crystal's bands, which is crude at 10²¹ per cm³. Phonon drag and polarons are left out, and whether the crystal can be so doped or so heated isn't calculated.", "The remaining notes are on the crystal's structure and ground state.", "The gap in r²SCAN is typically 20 to 30% too narrow, by our tests."], "caution": "Some of these results are doubtful; see the notes after them.", "structure": {"cell": {"a": 3.704, "b": 14.863, "c": 11.48}, "sites": [["Ba", "4a", 0, 0.1029, 0], ["Ba", "4a", 0, 0.1366, 0.3992], ["La", "4a", 0, 0.2174, 0.6815], ["In", "4a", 0, 0.4775, 0.2341], ["O", "4a", 0, 0.0491, 0.6519], ["O", "4a", 0, 0.2786, 0.043], ["O", "4a", 0, 0.3267, 0.3053], ["O", "4a", 0, 0.3774, 0.6946], ["O", "4a", 0, 0.4903, 0.91]], "relaxed_in": "r²SCAN", "starting_structure": "a calculated one from the Alexandria database"}, "values": {"net_doping_per_cm3": [1e+18, 1e+19, 1e+20, 1e+21], "seebeck_coefficient_microvolt_per_K": {"300 K": [-387, -198, -61, null], "600 K": [-478, -283, -114, null], "900 K": [-532, -336, -155, null]}, "seebeck_coefficient_with_scattering_by_density_of_states_microvolt_per_K": {"300 K": [-340, -156, -36, null], "600 K": [-427, -234, -73, null], "900 K": [-477, -282, -104, null]}, "seebeck_coefficient_by_axis_microvolt_per_K": {"a": {"300 K": [-388, -199, -63, null], "600 K": [-481, -286, -118, null], "900 K": [-538, -342, -162, null]}, "b": {"300 K": [-385, -196, -59, null], "600 K": [-474, -279, -109, null], "900 K": [-525, -328, -146, null]}, "c": {"300 K": [-387, -198, -62, null], "600 K": [-478, -283, -114, null], "900 K": [-533, -337, -156, null]}}, "conductivity_over_relaxation_time_1e18_per_ohm_m_s": {"300 K": [0.063, 0.62, 5.7, null], "600 K": [0.06, 0.59, 5.5, null], "900 K": [0.056, 0.56, 5.3, null]}, "conductivity_over_relaxation_time_by_axis_1e18_per_ohm_m_s": {"a": {"300 K": [0.067, 0.67, 6.3, null], "600 K": [0.065, 0.65, 6.2, null], "900 K": [0.063, 0.62, 6.0, null]}, "b": {"300 K": [0.062, 0.61, 5.5, null], "600 K": [0.058, 0.58, 5.2, null], "900 K": [0.054, 0.53, 4.9, null]}, "c": {"300 K": [0.059, 0.58, 5.3, null], "600 K": [0.056, 0.55, 5.2, null], "900 K": [0.053, 0.53, 5.0, null]}}, "fermi_level_above_the_conduction_band_bottom_eV": {"300 K": [-0.05, 0.02, 0.17, null], "600 K": [-0.16, -0.03, 0.15, null], "900 K": [-0.29, -0.1, 0.13, null]}, "conductivity_mass_in_electron_masses": {"300 K": [0.45, 0.45, 0.49, null], "600 K": [0.47, 0.48, 0.51, null], "900 K": [0.5, 0.5, 0.53, null]}, "seebeck_mass_in_electron_masses": {"300 K": [0.44, 0.44, 0.45, null], "600 K": [0.44, 0.44, 0.45, null], "900 K": [0.45, 0.45, 0.46, null]}, "highest_power_factor_over_relaxation_time_1e10_W_per_m_K2_s": {"300 K": 2.7, "600 K": 7.3, "900 K": 13}, "doping_at_that_power_factor_per_cm3": {"300 K": 2e+19, "600 K": 7e+19, "900 K": 1e+20}, "seebeck_coefficient_at_that_power_factor_microvolt_per_K": {"300 K": -135, "600 K": -135, "900 K": -140}, "gap_of_these_bands_eV": 2.89}, "ground_state": {"method": "r²SCAN", "program": "dft", "energy_above_hull_meV_per_atom": 53, "magnetic_order": "none"}, "notes_on_the_results": {"notes": ["The bands have a gap of 2.89 eV, against a gap of 2.93 eV without spin–orbit coupling. r²SCAN puts empty f bands too low and filled ones too high, so these results would be unreliable if the narrow f bands of La lay near a band edge, which this calculation doesn't tell.", "Within 0.3 eV of their bottom, the conduction bands have minima at Γ (one valley).", "The sums count the calculated bands' states within 1.2 eV of the band edges, with BoltzTraP2's limit on the Fermi function's argument (fd._FD_XMAX) set to 60. For the second set, our script finds the mean squared velocity at each energy in bins of 0.005 meV, on up to eight randomly shifted k-meshes.", "BoltzTraP2 interpolated the bands from 262 k-points that symmetry leaves distinct, and misses further points near the edges by about 2 meV. The crystal's lattice planes lie up to 11.5 Å apart, so each k-point near a band edge was put on a line of 12 across the zone, at right angles to those planes. As a check, the sums were repeated with lines of half as many, and with a Fourier series that is smoother from one line to the next, each time with other random shifts. That changes the given tables of Seebeck coefficients and conductivities by 5% or less, with a coefficient's size taken as at least 86 μV/K and at most 500.", "A null Seebeck coefficient at one doping is where the Fermi level would lie over 0.5 eV beyond the gap, which wasn't calculated."]}, "run_times": {"this_property": ["r²SCAN+SOC single point with band energies, 3 runs (18 atoms, 48 k-points): from 23 s (bands at 34 k-points) to 75 s (bands at 85 k-points) on 16 vCPUs, summing to 2.2 min.", "r²SCAN+SOC single point with band energies (18 atoms, 48 k-points, bands at 166 k-points): 6.1 min on 16 vCPUs (Intel Xeon).", "BoltzTraP2, band interpolation and Boltzmann transport, 3 runs (18 atoms, 40 bands): from 36 s to 89 s (both of those: 262 irreducible k-points) on 4 vCPUs (AMD EPYC), summing to 2.7 min.", "BoltzTraP2, band interpolation and search for valleys (18 atoms, 40 bands, 102 irreducible k-points): 3 s on 4 vCPUs (AMD EPYC).", "Together these used 2.4 vCPU-hours."]}}